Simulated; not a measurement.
{"formula": "AgCd2InSe4", "space_group": "I-42m", "property": "point defect", "of": {"defect": "N on Se's site"}, "method": {"name": "DD-RSH-CAM supercell at one k-point, with the atoms held where r²SCAN+rVV10 left them after a search in PBEsol, and corrected for its size", "program": "VASP 6.6.1, with our DFT code for the band gap and the permittivities, and pydefect 0.10.1 for the correction", "known_error": "Four deep acceptors' levels were 0.4 to 1.2 eV deeper than measured."}, "notes": ["Charges from +3 to −1 were calculated, in a supercell of 48 atoms whose images lie 11.4 Å apart. There, at one mean-value k-point, away from Γ, VASP relaxed 14 defect structures with PBEsol, and then, with r²SCAN+rVV10, the best at each charge that the defect held. A relaxation stops, often at its first step in the second functional, once it is predicted to gain under 4 meV more in the first or 8 meV in the second, and that gain is counted. One that runs out of steps may have up to 50 meV left. The size correction (after Kumagai and Oba) uses a static permittivity of 10.4 to 10.6 by axis.", "Only the nearest neighbours are listed, so longer bonds may be left out.", "The remaining notes are on the crystal's structure and ground state.", "r²SCAN+rVV10 puts Cu's and Ag's filled d levels too high, so such a compound's gap is typically 0.6 to 1.1 eV too narrow, and can close."], "caution": "Some of these results are doubtful; see the notes after them.", "structure": {"cell": {"a": 6.115, "c": 11.978}, "sites": [["Ag", "2a", 0, 0, 0], ["Cd", "4d", 0, 0.5, 0.25], ["In", "2b", 0, 0, 0.5], ["Se", "8i", 0.2468, 0.2468, 0.3769]], "relaxed_in": "r²SCAN+rVV10", "starting_structure": "a calculated one from the Alexandria database"}, "values": {"host_band_gap_eV": 1.64, "stable_charges": null, "transition_levels": [{"charges": "+2/0", "above_valence_band_eV": null, "below_conduction_band_eV": null}, {"charges": "0/-1", "above_valence_band_eV": 0.56, "below_conduction_band_eV": 1.08}]}, "ground_state": {"method": "r²SCAN+rVV10", "program": "our DFT code", "energy_above_hull_meV_per_atom": 1, "magnetic_order": "none"}, "notes_on_the_results": {"notes": ["VASP then ran DD-RSH-CAM on five of the defect's structures and on the perfect cell, with the atoms held. Those are the states that were stable in r²SCAN or might become so, and the hybrid hasn't tested any other charge. The valence-band top is the perfect cell's highest level, moved by r²SCAN's step from its k-point to the true top, and the gap of 1.6 eV is DD-RSH-CAM's by our DFT code. DD-RSH-CAM's share of exact exchange falls from 100% at short range to 14% at long range, which is the inverse of the crystal's electronic permittivity, and is half way between at 0.4 Å.", "At a charge of +1 it was run only without spin, between two states that have spin. So a lower state there may have been missed, and the level that skips it isn't settled.", "As the Fermi level rises through the gap, the defect's charge seems to go from +2 to 0, then −1. (+2/0) isn't settled, and came out 0.30 eV above the valence-band top and 1.34 eV below the conduction-band bottom. It takes more than one electron at once (negative U), and there the charge +1 lies 0.30 eV higher. (0/−1) lies 0.56 eV above the valence-band top and 1.08 eV below the conduction-band bottom.", "Counting from the valence-band top, the study from r²SCAN+rVV10's energies, in HSE06's gap of 1.2 eV, has (0/−1) at 0.30 eV. That puts (0/−1) 0.89 eV below HSE06's conduction-band bottom. That study's energy at a charge of 0 isn't plain r²SCAN's, whose self-interaction tends to spread a carrier. The trapped hole's energy is taken from its orbital, as calculated in the same structure without that carrier.", "At a charge of −1, it has 1 In at 2.10 Å, 2 Cd at 2.17 Å and 1 Ag at 2.21 Å, where Se had 1 In at 2.59 Å, 1 Ag at 2.64 Å and 2 Cd at 2.64 Å. At a charge of 0, with one unpaired electron and 63% of the atoms' spin on one N, it has 1 In at 2.13 Å, 1 Ag at 2.17 Å and 2 Cd at 2.23 Å, where Se had 1 In at 2.59 Å, 1 Ag at 2.64 Å and 2 Cd at 2.64 Å. At a charge of +2, with one unpaired electron and 74% of the atoms' spin on one N, it has 1 Se at 1.86 Å, 1 In at 2.21 Å, 1 Cd at 2.28 Å and 1 Ag at 2.76 Å, where Se had 1 In at 2.59 Å, 1 Ag at 2.64 Å and 2 Cd at 2.64 Å (of which 1 Cd is now 4.89 Å away), and lies 1.3 Å off the site, and one Se atom has moved 1.5 Å towards the defect's site.", "At a charge of +2, DD-RSH-CAM leaves a force of 0.9 eV/Å, net of any in the perfect cell, on an atom, so that state might gain up to some tenths of an eV by relaxing.", "That near the valence-band top, and at so high a charge, (+2/0) may not lie in the gap at all, given the error of the correction for the cell's size.", "No starting structure put a second hole into the first one's distortion, so a state with two may lie lower than any here, which would deepen its level or add one."]}, "run_times": {"this_property": ["Our DFT code, r²SCAN DFPT permittivity and Born charges with their ground state (8 atoms, 200 k-points, further k-points of its own for the field's response): 26 s on 16 vCPUs (AMD EPYC).", "Our DFT code, RPA@r²SCAN dielectric matrix at one q-point with its ground state (8 atoms, 4 k-points, 934 empty bands, 150 eV screening cutoff): 12 s on 16 vCPUs (AMD EPYC).", "Our DFT code, DD-RSH-CAM single point (8 atoms, 75 k-points): 25 s on 16 vCPUs (AMD EPYC).", "Our DFT code, r²SCAN single point, 2 runs (8 atoms): 6 s (75 k-points) and 12 s (200 k-points) on 4 vCPUs (Intel Xeon 6975P-C).", "Our DFT code, r²SCAN single point with band energies, 3 runs (8 atoms): from 8 s (75 k-points, bands at 4 k-points) to 14 s (5×5×5 k-mesh, bands at 70 k-points) on 4 vCPUs, summing to 31 s.", "Our DFT code, HSE06 single point (8 atoms, 75 k-points): 36 s on 16 vCPUs (AMD EPYC).", "Our DFT code, r²SCAN DFPT Γ-point phonons, permittivity and Born charges with their ground state (8 atoms, 200 k-points, further k-points of its own for the field's response): 4.3 min on 4 vCPUs (Intel Xeon 6975P-C).", "pydefect, finite-size charge corrections, 22 runs: 2 to 4 s each on 4 vCPUs, summing to 55 s.", "Its runs, timed or not, include those on the perfect crystal, and the semilocal search for the defect's structures."]}}